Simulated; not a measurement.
{"formula": "Mn5CrO8", "space_group": "C2/m", "property": "effective masses", "method": {"name": "r²SCAN+U without spin–orbit coupling or phonons, as the bare bands' conductivity masses, averaged over each edge's carriers at 300 K", "program": "The DFT code and BoltzTraP2 26.3.1"}, "notes": ["A carrier's mass is the harmonic mean over directions.", "The distance to the next band is the least at one k-point, among the states within 0.1 eV of the edge.", "The moments are held in their order, which a real crystal may have lost at 300 K. Another order, even of nearly the same energy, can halve or double a heavy mass.", "These masses can depend strongly on the U, and with the same U two codes differed by a quarter in one of our tests. Real carriers in such a crystal may hop as small polarons, which are left out.", "The remaining notes are on the crystal's structure and ground state.", "In our tests on oxides, the gap in r²SCAN with a U missed measured ones by 0.5 eV on average, and was about as often too wide as too narrow.", "r²SCAN+U can choose the wrong magnetic order, or give one to a crystal that really has none."], "caution": "Some of these results are doubtful; see the notes after them.", "values": {"electron_mass_mₑ": 1.6, "electron_masses_by_direction_mₑ": {"along b": 0.92, "along c": 1.5, "normal to the bc plane": 10}, "electron_density_of_states_mass_mₑ": 2.4, "effective_density_of_conduction_states_at_300_K_per_cm3": 9.1e+19, "distance_to_the_next_conduction_band_of_its_spin_eV": 0.03, "hole_mass_mₑ": 5.9, "hole_masses_by_direction_mₑ": {"along b": 2.9, "at 11° from [10−1]": 8.8, "at 26° from [101]": 20}, "hole_density_of_states_mass_mₑ": 5.0, "effective_density_of_valence_states_at_300_K_per_cm3": 2.8e+20, "distance_to_the_next_valence_band_of_its_spin_eV": 0.01}, "structure": {"cell": {"a": 10.77, "b": 5.831, "c": 5.86, "beta": 122.26}, "sites": [["Mn", "2a", 0, 0, 0], ["Mn", "4f", 0.25, 0.25, 0.5], ["Mn", "4i", 0.3718, 0, 0.1162], ["Cr", "2c", 0, 0, 0.5], ["O", "4i", 0.2238, 0, 0.6999], ["O", "4i", 0.2486, 0, 0.2841], ["O", "8j", 0.0056, 0.2236, 0.2495]], "relaxed_in": "r²SCAN+U (U = 1.7 eV on Mn and 1 eV on Cr)", "starting_structure": "a calculated one from the Materials Project"}, "ground_state": {"method": "r²SCAN+U", "program": "dft", "energy_above_hull_meV_per_atom": 12, "magnetic_order": "antiferromagnetic", "kind_of_order_is_decided_in_this_method": false}, "notes_on_the_results": {"notes": ["The gap of these bands, 1.17 eV, is well under HSE06's, 2.52, but HSE06 can overstate the gaps of such compounds, so either may be the nearer.", "The magnetic cell is twice as large as the crystal's primitive cell. That folds the bands, so the next band can be the same one, brought from another wavevector.", "The remaining notes are on the crystal's structure and ground state.", "The magnetic order is undecided, since the lowest states are too close to rank with confidence.", "The gap depends on the order: in r²SCAN+U and on the same k-points, another state, with a net moment of 1.0 μB per formula unit, has a gap that is 0.16 eV narrower."], "on_the_method": {"known_error": "We have no test on magnets or on bands as narrow as its holes', whose masses depend strongly on the functional and the U, and whose real carriers often hop as small polarons."}}, "run_times": {"this_property": ["r²SCAN+U single point with band energies, 5 runs (28 atoms, 128 k-points, spin-polarised): from 63 s (bands at 53 k-points) to 3.8 min (bands at 320 k-points) on 16 vCPUs (AMD EPYC), summing to 13 min.", "BoltzTraP2, band interpolation and Boltzmann transport (28 atoms, 14 bands, 499 irreducible k-points): 6 s on 4 vCPUs (Intel Xeon).", "Together these used 3.4 vCPU-hours."]}}